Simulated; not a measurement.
{"formula": "Ni3Se4", "space_group": "C2/m", "property": "surface energy and work function", "of": {"face": "(1 0 0)", "termination": "Ni, with Se at 1.12 Å beneath it as cut"}, "method": {"name": "r²SCAN on a slab", "program": "dft", "known_error": "In our r²SCAN tests on four faces of Fe and Ni, work functions were 0.25 to 1.0 eV too low, and Fe's mean surface energy matched measurement; other magnets' are untested."}, "notes": ["The surface stress is rough: in our test on one face of a metal, it went from 0.8 to 1.9 N/m with the mesh and the thickness.", "The moments are sizes, for each element's outermost atoms, however deep those lie. Each is within a sphere whose radius is about 0.4 of its atom's shortest bond, so a change in that bond at the face changes the value by that alone.", "The cut breaks 26.5 Ni–Se (2.45 to 2.51 Å) and 8.8 Ni–Ni (2.73 Å) bonds per nm², for the two new faces together.", "The slab is bare and stoichiometric. A learned potential (PET-OMat) chose its cut and starting positions, from which r²SCAN relaxed it. A reconstruction may have been missed, and no other thickness was tried.", "The remaining notes are on the crystal's structure and ground state.", "A real form can lie above another if it is made at high pressure or temperature. DFT can also misrank two forms, as r²SCAN puts rutile above anatase, and hcp Co above bcc.", "Without a U, r²SCAN can turn an insulating sulfide or selenide with moments into a metal, as r²SCAN did GaV₄S₈ in our tests, though most such metals had no gap in HSE06 either.", "r²SCAN can give a metal moments that are too large, or that the real one lacks, and can choose the wrong order."], "caution": "Some of these results are doubtful; see the notes after them.", "values": {"surface_energy_J_per_m2": 0.33, "work_function_eV": 5.63, "tensile_surface_stress_averaged_over_directions_N_per_m": 0.8, "outer_atoms_move_out_from_slab_middle_A": {"Ni": -2.4}, "moment_within_spheres_of_topmost_atoms_μB": {"Ni": 0.64}, "their_moment_within_spheres_in_the_crystal_μB": {"Ni": 0.7}}, "structure": {"cell": {"a": 12.334, "b": 3.637, "c": 6.22, "beta": 121.59}, "sites": [["Ni", "2a", 0, 0, 0], ["Ni", "4i", 0.2598, 0, 0.2464], ["Se", "4i", 0.1218, 0, 0.7851], ["Se", "4i", 0.3663, 0, 0.7075]], "relaxed_in": "r²SCAN", "starting_structure": "a measured one from the Crystallography Open Database", "slab": {"atoms": 14, "thickness_A": 10.5, "surface_cell": {"a": 3.64, "b": 6.22, "gamma": 90.0}}}, "ground_state": {"method": "r²SCAN", "program": "dft", "energy_above_hull_meV_per_atom": 40, "magnetic_order": "ferrimagnetic"}, "notes_on_the_results": {"notes": ["Relaxing forms new Ni–Se bonds of 2.51 Å in place of severed ones.", "It moves Ni atoms by up to 2.4 Å, so the values are of a face that has rearranged, and may no longer end as it was cut.", "The slab was started in the crystal's magnetic order, and no other was tried, but the spins of some Ni atoms near a face turned over.", "The atoms of so soft a crystal can stay where the learned potential left them, with forces under the limit, so the outer atoms' moves are unsure.", "The remaining notes are on the crystal's structure and ground state.", "The crystal lies 40 meV per atom above another structure of this formula, one from the Materials Project in space group Fd-3m."]}, "run_times": {"this_property": ["The learned potential PET-OMat, first guess at the structure, which DFT may not use (7 atoms): 10 s on 4 vCPUs (AMD EPYC).", "The learned potential PET-OMat, screening and relaxations of candidate slabs, 3 runs (at most 96 atoms): from 56 s (1 face) to 2.4 min (15 faces) on 16 vCPUs, summing to 4.4 min.", "r²SCAN relaxation in a fixed cell, 6 runs (spin-polarised, cell with vacuum): from 38 s (14 atoms, 60 k-points, 4 steps) to 2.6 min (28 atoms, 30 k-points, 5 steps) on 16 vCPUs (AMD EPYC), summing to 8.5 min.", "r²SCAN single point, 8 runs (spin-polarised): from 32 s (14 atoms, 135 k-points, cell with vacuum) to 2.5 min (28 atoms, 75 k-points, cell with vacuum) on 16 vCPUs (AMD EPYC), summing to 10 min.", "Together these used 6.2 vCPU-hours.", "These runs were for 4 cuts of its faces together."]}}